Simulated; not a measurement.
{"material": "amorphous Si₃₈Ge₂₈Te₃₄", "family": "selector and phase-change alloys", "design": {"base": "Te", "second": "Ge", "second_percent": 28, "third": "Si", "third_percent": 38, "fourth": null, "fourth_percent": 0}, "nominal_atomic_percent": {"Ge": 28.0, "Si": 38.0, "Te": 34.0}, "method": "A learned potential (a NEP) cooled 6 melts of about 100 atoms (starting temperature 1200 K) at 0.7 K/ps, under 0.3 GPa, and another, PET-MAD, annealed them. r²SCAN+rVV10 then relaxed each glass's atoms and volume at 0 K. The melts were cooled under a load, which was chosen to bring six trial glasses near their measured densities. So fast a quench leaves more disorder than a real glass has, and the composition may really crystallise or unmix. VASP then calculated the cells in r²SCAN+rVV10 at one k-point, without spin. A cell counts as relaxed if no force is over 0.15 eV/Å. A learned potential proposes how the ions follow a strain or a field, and directions in which it slides are pinned. That can leave one cell's modulus a fifth too high. The moduli are Voigt's averages, an upper bound. Neighbours are counted within 0.4 Å of the sum of their covalent radii but not across four-membered rings, and their means are over the atoms. The mean bond length averages each kind of bond's median. The formation energy is from the elements' crystals and molecules, whose runs had their own cutoff and k-meshes, with no correction. The electrons' responses are plain r²SCAN's. The spectrum is of independent electrons on a finer mesh, with the empty bands raised by HSE06's shift. Tauc's line is fitted where α is 100,000 to 400,000 per cm. The index is at 1550 nm, from that spectrum alone. The index leaves out the defects' absorption, below the Tauc gap or under 0.25 eV in r²SCAN. A nearly gapless cell's index can be a fifth from the others'.", "check_against_measurements": {"summary": "Against measurements on chalcogenide films and glasses, this method's mean error, and its root-mean-square error in a change, were: density 3% low and 4% (32 cases, and 1 with no value); Young's modulus 14% low and 20% (32 cases); index 7% high and 11% (18 cases); dielectric constant κ 4% high and 24% (8 cases, and 2 with no value); Tauc gap 22% low and 29% (27 cases). Over amorphous materials of all sorts, they were 1% high and 2% for 50 bond lengths, and 1% high and 13% for 53 coordination numbers. Between like materials the Tauc gap did no better than predicting no change. There were too few cases to judge dielectric constant κ. No formation energy or thermal conductivity was compared.", "properties": {"density": {"bar": "met", "least_change_taken_as_resolved": "10%"}, "Young's modulus": {"bar": "missed, with an error in a change of 20%, against a bar of 13% and 44% for predicting no change", "least_change_taken_as_resolved": "22%"}, "refractive index": {"bar": "missed, with an error in a change of 11%, against a bar of 3.5% and 22% for predicting no change", "least_change_taken_as_resolved": "13%"}, "mean bond length": {"bar": "missed, with an error in a change of 2.7% among films, against a bar of 2% and 22% for predicting no change", "least_change_taken_as_resolved": "4%"}, "mean coordination number": {"bar": "missed, with an error in a change of 13% (15% among films), against a bar of 10% and 69% for predicting no change", "least_change_taken_as_resolved": "17%"}}, "failed": {"Tauc gap, between like materials": "an error in a change of 29%, against a bar of 9% and 24% for predicting no change"}}, "remarks": ["Tauc's line is fitted to the cells' mean r²SCAN spectrum of independent electrons, raised by that much, where α is 100,000 to 400,000 cm⁻¹."], "caution": "Some of these results are doubtful; see the notes after them.", "density_g_per_cm3": {"mean": 4.449, "standard_error": 0.036, "cells": 6}, "youngs_modulus_gpa": {"mean": 45.511, "standard_error": 2.263, "cells": 6}, "refractive_index": {"mean": 4.156, "standard_error": 0.044, "cells": 4}, "static_dielectric_constant": {"mean": 18.499, "standard_error": 0.424, "cells": 3}, "tauc_gap_ev": {"mean": 0.673, "standard_error": 0.027, "cells": 4}, "mean_coordination": {"mean": 3.333, "standard_error": 0.011, "cells": 6}, "mean_bond_length_angstrom": {"mean": 2.5, "standard_error": 0.003, "cells": 6}, "formation_energy_ev_per_atom": {"mean": 0.112, "standard_error": 0.002, "cells": 6}, "reuss_lower_bound_on_youngs_modulus_gpa": 42.711, "neighbours": {"Ge": {"Ge": {"number": 1.202, "median_distance_angstrom": 2.489}, "Si": {"number": 1.571, "median_distance_angstrom": 2.423}, "Te": {"number": 1.012, "median_distance_angstrom": 2.695}}, "Si": {"Ge": {"number": 1.158, "median_distance_angstrom": 2.423}, "Si": {"number": 1.658, "median_distance_angstrom": 2.358}, "Te": {"number": 1.184, "median_distance_angstrom": 2.548}}, "Te": {"Ge": {"number": 0.833, "median_distance_angstrom": 2.695}, "Si": {"number": 1.324, "median_distance_angstrom": 2.548}, "Te": {"number": 0.059, "median_distance_angstrom": 2.88}}}, "spectrum": {"note": "Near and below the gap it includes the defect states that so fast a quench leaves.", "photon_energy_ev": [0.2, 0.7, 1.2, 1.7, 2.2, 2.7, 3.2, 3.7], "epsilon_2": [0.0, 3.261, 5.633, 7.777, 10.265, 12.634, 14.391, 15.746]}, "notes_on_the_results": {"remarks": ["Cell 3 gave no response to a field. Its ε∞ was very uneven or far too large, as a level in the gap can make it, and is left out.", "Cell 1's response to a field is kept, but is doubtful. Its gap in r²SCAN is under 0.25 eV on the spectrum's finer mesh, and defect levels often inflate such a cell's ε∞, which here is 13.2.", "Cell 2's response to a field is kept, but is doubtful. Its gap in r²SCAN is under 0.25 eV on the spectrum's finer mesh, and defect levels often inflate such a cell's ε∞, which here is 14.3.", "Where a cell's gap on that mesh is over 0.25 eV, ε∞ is 14.2.", "HSE06's highest filled and lowest empty levels at Γ, which may be a defect's, lie 0.54, 0.56, 0.54, 0.79 eV apart in the cells. It puts the six levels on each side of the gap 0.31 eV further apart, on average, than r²SCAN does.", "The cells' own indices are 4.040, 4.183, 4.168, 4.261, and those cells' mean density is 4.486 g/cm³.", "These cells' mean spectrum absorbs at the index's wavelength (α is about 40,000 cm⁻¹), so that figure is the real part."]}, "run_times": ["melt and quench on a learned NEP in LAMMPS, and an anneal on PET-MAD-S 1.6, 6 runs (100 atoms): 1,461 to 2,010 s each on 4 vCPUs (AMD EPYC).", "r²SCAN+rVV10 relaxation in VASP, 6 runs (100 atoms): 330 to 3,017 s each on 16 vCPUs (AMD EPYC, Intel Xeon).", "r²SCAN response to a field in VASP, 4 runs (100 atoms): 2,297 to 3,890 s each on 16 vCPUs (AMD EPYC).", "r²SCAN+rVV10 force constants in VASP, 4 runs (100 atoms): 383 to 742 s each on 16 vCPUs (AMD EPYC, Intel Xeon).", "r²SCAN+rVV10 elastic constants in VASP, 6 runs (100 atoms): 712 to 2,332 s each on 16 vCPUs (AMD EPYC, Intel Xeon).", "HSE06 levels in VASP, 4 runs (100 atoms): 147 to 205 s each on 16 vCPUs (AMD EPYC).", "r²SCAN optical spectrum in VASP, 4 runs (100 atoms): 459 to 632 s each on 16 vCPUs (AMD EPYC)."]}